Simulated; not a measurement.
{"compound": "Ru(C11H19Si)2", "formula": "C22H38RuSi2", "g_per_mol": 459.8, "ligands_with_charges_guessed_from_their_bond_lengths": {"C11H19Si": "CC1(C)C=C[C-]([Si](C)(C)C)C=C1, bound by 5 C in the start"}, "crystal": "This packing is hypothetical. The start is the measured structure of Fe(C11H19Si)2 (at 150 K, Chong et al., 2008, doi:10.1021/om700886k; COD 4070624), with its Fe replaced by Ru. A real crystal of the compound, if there is one, may pack or join in another way, which would probably make it less volatile. As it's used here, it's in P2_1/c and is made of molecules, with 8 C22H38RuSi2 in a primitive cell.", "method": "Plane-wave PAW DFT in VASP 6.6.1, at 520 eV, without spin–orbit coupling. rev-vdW-DF2 relaxed the crystal, with its cell and in its starting symmetry unless a mode at Γ proved clearly unstable, and the free molecule. r²SCAN-D4, r²SCAN+rVV10 and, in all but the dearest crystals, PBE0-D4 are single points on those structures. The compound is taken to stay this crystal and to evaporate whole: melting, other crystal forms, the loss of a ligand and decomposition weren't calculated, so a value doesn't show that it can be sublimed. Each molecule is in a cube that keeps it over 9 Å from its images, with a dipole correction. The crystal's k-mesh is 2×1×1 for its energies, in a primitive cell of 11.2×22.0×21.5 Å, and repeats over at least 10.5 Å for its relaxation. PBE0's exact exchange is cut off at 7 Å in both phases. No larger or smaller molecule was tried in the vapour. Its vibrations weren't calculated, so it has no vapour pressure, and the crystal's stability is untested.", "known_errors": ["In a check against measurements, rev-vdW-DF2 met our marks for enthalpies and temperatures, but missed our mark for changes between like compounds. They're mostly halides, carbonyls, cyclopentadienyls and β-diketonates, with no amide or alkoxide. Some vibrations, single points and gases' shapes were redone after its first scores.", "On 69 measured crystals the enthalpy's mean error was 13% in rev-vdW-DF2, 13% in r²SCAN-D4, 19% in r²SCAN+rVV10 and 11% in PBE0-D4, with biases of +8%, +3%, +17% and +3%. Part of that is the measurements', as two of one compound differ by 13% on average, in the 39 that have several. In rev-vdW-DF2 the change between 92 like pairs was off by 14 kJ/mol (81% of its mean size), with the right sign in 40 of the 53 changes of 10 kJ/mol or more.", "On 29, the kelvins at which a measured pressure is reached were off by 8%, 12%, 8% and 12%, in that order of methods, and the pressures by a mean 1.0, 1.6, 1.0 and 1.7 powers of ten. For the 16 metal-organics, hypothetical packings included, log10 of the calculated pressure over the measured one averaged +1.2, +1.9, +0.1 and +2.4, and 9 M(acac)3's entropies of sublimation were 12 to 20% too high, which r²SCAN+rVV10's high enthalpies offset.", "Hypothetical packings were off by 24% in 25 enthalpies and 15% in 6 temperatures, in rev-vdW-DF2. The worst temperature, ZrBr4's, was off by -44%.", "A second DFT program, our DFT code, repeated 44 early crystals' static energies on the same structures. It differed by a mean 1.5% in r²SCAN+rVV10, but was always lower in rev-vdW-DF2: by 4 to 7% for compounds with carbon, and by up to 18% for halides.", "In small crystals, 680 eV (six tested) or finer grids (five) moved the static energies by 0.6% at most. Another 3 Å on the least vacuum and the mesh's least repeat (eleven) moved them by up to 0.3%, or 2% in SbI3. A larger cell for the vibrations moved six crystals' entropies by up to 1.6%, and their lowest optical modes by up to 7%, but in 39 whose first cell had forces of over 0.04 eV/Å it moved the entropy by up to 6%, and in 17 of those a low mode by 10 to 58%. ", "For a random 30 early molecules of over 35 atoms, a longer search of the gas's shapes, from another seed, gained at most 0.6 kJ/mol (0.3% of the static energy). "], "spin": {"net_unpaired_electrons": "0", "about": "No other spin of the crystal's own molecule was calculated."}, "sublimation": [{"change": "Ru(C11H19Si)2, crystal → Ru(C11H19Si)2, gas", "static_energy_kJ_per_mol": {"rev-vdW-DF2": 118.2, "r²SCAN-D4": 100.0, "r²SCAN+rVV10": 118.8, "PBE0-D4": 100.4, "range": "18.8 kJ/mol, 17% of their mean size"}, "enthalpy_at_298_K_kJ_per_mol_guessed_as_2RT_less": {"rev-vdW-DF2": 113.3, "r²SCAN-D4": 95.1, "r²SCAN+rVV10": 113.9, "PBE0-D4": 95.4, "range": "18.8 kJ/mol, 18% of their mean size"}}], "parts_of_the_first_static_energy_kJ_per_mol": {"parting_the_rigid_molecules_in_rev-vdW-DF2": 129.8, "their_relaxing_in_the_gas_in_rev-vdW-DF2": -11.5, "the_D4_term_of_r²SCAN-D4": 83.8, "the_D4_term_of_PBE0-D4": 129.7}, "in_rev-vdW-DF2": {"mean_bonds_Å": {"relaxed_crystal": {"Ru–C": 2.206}, "gas": {"Ru–C": 2.207}}, "crystal": {"density_g_per_cm3": 1.311, "short_contacts_between_molecules_Å": {"H···H": 2.04, "C···H": 2.75, "C···C": 3.56}, "space_group": "P2_1/c", "hall_symbol": "-P 2ybc", "cell_Å_and_degrees": [10.727, 11.162, 22.027, 90.0, 117.969, 90.0], "fractional_sites": "Ru 0.2637 0.4154 0.8109; Si 0.0265 0.3860 0.8886; Si 0.5257 0.1850 0.9160; C 0.1026 0.3980 0.6234; C 0.8821 0.3676 0.6347; C 0.3862 0.7113 0.8040; C 0.6232 0.6294 0.8851; C 0.0427 0.3880 0.6741; C 0.4654 0.5992 0.8428; C 0.0977 0.2465 0.9414; C 0.8296 0.3933 0.8536; C 0.1075 0.5239 0.9422; C 0.4186 0.0748 0.8458; C 0.4988 0.1613 0.9937; C 0.7174 0.1611 0.9399; C 0.1221 0.2919 0.7276; C 0.0804 0.4977 0.7204; C 0.4364 0.4945 0.7935; C 0.3979 0.5515 0.8853; C 0.1007 0.2807 0.7864; C 0.0567 0.4962 0.7783; C 0.4711 0.3767 0.8192; C 0.4331 0.4357 0.9156; C 0.0626 0.3849 0.8129; C 0.4747 0.3428 0.8832; H 0.0524 0.4720 0.5866; H 0.0832 0.3145 0.5935; H 0.2174 0.4139 0.6507; H 0.8378 0.3595 0.6706; H 0.8563 0.2851 0.6035; H 0.8293 0.4433 0.5996; H 0.2721 0.6940 0.7742; H 0.4254 0.7420 0.7685; H 0.4018 0.7850 0.8403; H 0.6380 0.7051 0.9201; H 0.6685 0.6556 0.8511; H 0.6828 0.5521 0.9160; H 0.0520 0.1649 0.9108; H 0.0725 0.2453 0.9846; H 0.2132 0.2415 0.9631; H 0.7989 0.3990 0.8947; H 0.7789 0.3131 0.8228; H 0.7850 0.4719 0.8198; H 0.0610 0.6060 0.9122; H 0.2227 0.5277 0.9616; H 0.0873 0.5254 0.9869; H 0.4172 0.0991 0.7969; H 0.3082 0.0701 0.8361; H 0.4644 0.9842 0.8598; H 0.3887 0.1373 0.9792; H 0.5255 0.2424 0.0259; H 0.5670 0.0886 0.0260; H 0.7341 0.1675 0.8943; H 0.7524 0.0712 0.9624; H 0.7865 0.2277 0.9777; H 0.1633 0.2143 0.7120; H 0.0910 0.5845 0.7001; H 0.4210 0.5127 0.7415; H 0.3517 0.6163 0.9065; H 0.1232 0.1964 0.8149; H 0.0496 0.5807 0.8017; H 0.4807 0.3065 0.7869; H 0.4176 0.4132 0.9601"}, "gas": {"Ru(C11H19Si)2": {"search": "The learned potential OrbMol-v2 relaxed 48 shaken starts, with any groups turned, and no other isomer tried. DFT relaxed the shape that it has in the crystal's start, and the potential's lowest. They ended within 0.3 kJ/mol.", "ligand_atoms_at_bonding_distance": "Ru has 10 C", "dipole_D": 1.24, "structure_Å": "Ru -0.040 -0.020 0.635; Si 1.953 -1.742 -2.080; Si -1.682 1.877 -2.196; C -1.088 -2.169 3.374; C 0.092 -3.910 2.012; C 0.645 1.948 3.614; C -0.361 3.776 2.227; C -0.297 -2.423 2.089; C 0.021 2.285 2.258; C 0.771 -1.847 -3.540; C 3.024 -3.292 -2.043; C 3.070 -0.234 -2.230; C -2.765 0.386 -2.581; C -0.326 2.069 -3.486; C -2.755 3.426 -2.197; C -1.082 -1.945 0.871; C 0.897 -1.482 1.999; C -1.148 1.357 1.959; C 0.956 1.882 1.121; C -0.440 -1.913 -0.396; C 1.627 -1.420 0.782; C -1.719 1.374 0.658; C 0.479 1.932 -0.216; C 0.981 -1.692 -0.472; C -0.920 1.723 -0.484; H -0.486 -2.435 4.258; H -2.004 -2.783 3.392; H -1.375 -1.111 3.456; H 0.667 -4.117 1.097; H -0.808 -4.548 2.008; H 0.710 -4.195 2.881; H 0.924 0.886 3.665; H -0.065 2.160 4.430; H 1.549 2.556 3.786; H 0.530 4.409 2.376; H -1.084 4.008 3.027; H -0.816 4.043 1.261; H 0.187 -2.781 -3.512; H 1.334 -1.837 -4.488; H 0.062 -1.006 -3.567; H 3.615 -3.393 -2.968; H 2.405 -4.197 -1.936; H 3.727 -3.267 -1.195; H 3.691 -0.101 -1.330; H 2.488 0.689 -2.374; H 3.752 -0.341 -3.090; H -3.494 0.199 -1.776; H -2.166 -0.528 -2.708; H -3.333 0.550 -3.511; H 0.384 1.229 -3.476; H 0.246 2.997 -3.325; H -0.764 2.122 -4.496; H -3.559 3.351 -1.447; H -3.225 3.588 -3.181; H -2.158 4.320 -1.956; H -2.177 -2.002 0.898; H 1.405 -1.184 2.922; H -1.767 1.003 2.791; H 2.039 1.932 1.290; H -1.025 -1.956 -1.320; H 2.659 -1.049 0.779; H -2.740 1.008 0.502; H 1.175 2.031 -1.054"}}}, "run_times": ["r²SCAN single point on a molecule, to choose its spin, in VASP (63 atoms): 92 s on 16 vCPUs (AMD EPYC).", "rev-vdW-DF2 relaxation of a crystal and its cell in VASP, 3 runs (504 atoms): 5,335 to 11,279 s each on 32 vCPUs (AMD EPYC, Intel Xeon).", "single points on a crystal, up to r²SCAN+rVV10, in VASP (504 atoms): 3,747 s on 32 vCPUs (AMD EPYC).", "single points on a crystal, up to PBE0, in VASP (504 atoms): 21,119 s on 32 vCPUs (Intel Xeon).", "rev-vdW-DF2 single point on a molecule in its crystal's shape, in VASP (63 atoms): 185 s on 16 vCPUs (AMD EPYC).", "a search of a molecule's shapes, with the learned potential OrbMol-v2 (63 atoms): 611 s on 8 vCPUs (AMD EPYC).", "rev-vdW-DF2 relaxation of a molecule in VASP, 2 runs (63 atoms): 1,193 to 3,035 s each on 16 vCPUs (AMD EPYC).", "single points on a molecule, up to r²SCAN+rVV10, in VASP (63 atoms): 699 s on 16 vCPUs (AMD EPYC).", "single points on a molecule, up to PBE0, in VASP (63 atoms): 482 s on 16 vCPUs (AMD EPYC)."]}